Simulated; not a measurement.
{"material": "amorphous Al₃₁Ge₃₁Ti₃₁Si₇ oxide", "family": "optical oxide films and glasses", "design": {"base": "Ti", "second": "Si", "second_percent": 7, "third": "Ge", "third_percent": 31, "fourth": "Al", "fourth_percent": 31}, "nominal_atomic_percent": {"Al": 10.9, "Ge": 10.9, "O": 64.85, "Si": 2.46, "Ti": 10.9}, "method": "One cell of this glass, which learned potentials quenched from the melt and DFT then relaxed. One cell's values scatter about the glass's. Springs kept the hot anions from pairing. So fast a quench leaves more disorder than a real glass has, and the composition may really crystallise or unmix. VASP then calculated the cells in r²SCAN+rVV10 at one k-point, without spin. A cell counts as relaxed if no force is over 0.15 eV/Å. A learned potential proposes how the ions follow a strain or a field, and directions in which it slides are pinned. That can leave one cell's modulus a fifth too high. The moduli are Voigt's averages, an upper bound. Neighbours are counted within 1.32 times the cation's usual distance to its three nearest anions, and their means are over the cations. The mean bond length averages each kind of bond's median. The formation energy is from the elements' crystals and molecules, whose runs had their own cutoff and k-meshes, with no correction. The electrons' responses are plain r²SCAN's. The spectrum is of independent electrons on a finer mesh, with the empty bands raised by HSE06's shift. Tauc's line is fitted where α is 30,000 to 200,000 per cm, and no gap is given where it ends well below the cells' lowest transitions. The index is at 633 nm, from ε∞ in a finite field, with that spectrum's dispersion.", "check_against_measurements": {"summary": "Against measurements on dense films and bulk glasses of oxides and oxynitrides, this method's mean error, and its root-mean-square error in a change, were: density 1% low and 5% (45 cases); Young's modulus 18% low and 21% (29 cases); index 1% high and 3% (34 cases); dielectric constant κ 3% low and 37% (76 cases); Tauc gap 13% low and 23% (31 cases, and 1 with no value). Over amorphous materials of all sorts, they were 1% high and 2% for 50 bond lengths, and 1% high and 13% for 53 coordination numbers. No formation energy or thermal conductivity was compared.", "properties": {"density": {"bar": "met", "least_change_taken_as_resolved": "12%"}, "Young's modulus": {"bar": "missed, with an error in a change of 21% (23% among films), against a bar of 11% and 64% for predicting no change", "least_change_taken_as_resolved": "26%"}, "refractive index": {"bar": "missed, with an error in a change of 4.1% among films, against a bar of 3.5% and 19% for predicting no change", "least_change_taken_as_resolved": "7%"}, "dielectric constant κ": {"bar": "missed, with an error in a change of 37% (45% among films), against a bar of 15% and 90% for predicting no change", "least_change_taken_as_resolved": "57%"}, "Tauc gap": {"bar": "missed, with an error in a change of 23%, against a bar of 9% and 39% for predicting no change", "least_change_taken_as_resolved": "26%"}, "mean bond length": {"bar": "missed, with an error in a change of 2.7% among films, against a bar of 2% and 22% for predicting no change", "least_change_taken_as_resolved": "4%"}, "mean coordination number": {"bar": "missed, with an error in a change of 13% (15% among films), against a bar of 10% and 69% for predicting no change", "least_change_taken_as_resolved": "17%"}}}, "atoms_in_the_cell": {"Al": 10, "Ge": 11, "O": 63, "Si": 2, "Ti": 11}, "density_g_per_cm3": 3.638, "youngs_modulus_gpa": 94.855, "mean_coordination": 4.706, "mean_bond_length_angstrom": 1.819, "formation_energy_ev_per_atom": -2.695, "static_dielectric_constant": 10.151, "refractive_index": 1.875, "tauc_gap_ev": 4.632, "bulk_modulus_gpa": 70.81, "shear_modulus_gpa": 37.147, "electronic_dielectric_constant": 3.4, "hse06_gap_between_levels_at_gamma_ev": 4.198, "failures": [], "structure_from_the_learned_potential": {"cubic_cell_side_angstrom": 10.663, "positions_angstrom": {"Al": [[5.748, 2.181, 1.38], [8.064, 1.128, 0.485], [2.717, 1.719, 2.858], [2.885, 8.436, 6.602], [4.504, 5.051, 0.243], [8.657, 3.807, 1.886], [0.344, 4.522, 3.064], [10.112, 0.121, 9.52], [6.016, 2.821, 9.417], [1.859, 4.929, 9.224]], "Ge": [[9.693, 9.667, 3.004], [5.044, 4.442, 5.512], [0.897, 7.338, 4.378], [6.84, 10.656, 3.166], [10.101, 4.987, 7.423], [2.992, 0.537, 6.132], [6.06, 1.719, 5.833], [6.145, 6.893, 2.033], [1.793, 8.144, 9.6], [5.39, 9.341, 5.712], [3.456, 4.265, 2.921]], "O": [[9.931, 0.39, 7.767], [6.779, 4.262, 5.417], [6.902, 5.659, 2.996], [10.147, 2.046, 5.247], [7.006, 4.18, 8.998], [9.561, 1.75, 10.384], [1.007, 0.659, 10.134], [10.104, 8.865, 1.512], [0.116, 5.811, 1.808], [8.783, 7.272, 10.485], [7.13, 8.328, 1.808], [6.571, 1.47, 10.32], [0.095, 0.42, 3.121], [7.506, 2.537, 1.71], [2.958, 7.782, 8.303], [2.581, 1.852, 7.2], [5.607, 9.485, 3.956], [3.109, 10.64, 2.326], [4.286, 2.663, 2.665], [0.411, 4.306, 10.21], [2.088, 1.185, 4.618], [8.279, 0.012, 1.942], [6.245, 6.791, 8.672], [4.191, 5.195, 4.195], [2.028, 1.905, 1.242], [1.135, 5.173, 7.626], [1.197, 6.575, 9.999], [2.544, 9.065, 0.186], [6.848, 1.34, 4.341], [9.477, 8.28, 6.925], [5.132, 3.422, 0.23], [6.998, 9.445, 6.376], [1.914, 3.467, 3.295], [0.184, 10.252, 5.507], [9.317, 5.388, 5.928], [9.181, 4.446, 3.468], [2.049, 8.168, 3.34], [7.409, 7.086, 5.082], [8.549, 10.184, 10.115], [4.511, 5.293, 6.897], [10.389, 3.166, 1.797], [3.427, 9.513, 5.091], [4.628, 7.976, 6.55], [5.936, 6.079, 0.469], [4.872, 0.368, 6.333], [7.348, 1.857, 6.983], [8.276, 9.826, 4.121], [3.34, 5.207, 1.511], [4.67, 2.731, 5.493], [4.587, 7.662, 2.404], [2.352, 3.184, 9.403], [3.599, 0.887, 9.654], [9.205, 5.767, 8.708], [0.398, 9.089, 9.0], [3.652, 5.535, 9.431], [9.993, 8.155, 4.108], [8.541, 4.895, 0.512], [1.323, 7.84, 6.053], [9.735, 3.249, 7.709], [2.236, 9.993, 7.191], [4.804, 2.65, 8.214], [0.975, 5.648, 4.297], [5.708, 0.507, 1.951]], "Si": [[3.332, 2.166, 8.623], [0.419, 0.898, 4.631]], "Ti": [[7.992, 5.361, 4.625], [7.57, 5.693, 9.618], [10.173, 5.903, 0.198], [2.56, 0.264, 0.315], [0.534, 2.578, 0.232], [8.486, 8.789, 0.651], [9.206, 1.85, 6.857], [0.215, 9.339, 7.08], [3.62, 9.021, 3.122], [4.611, 6.583, 8.116], [8.322, 8.492, 5.532]]}}, "structure_relaxed_by_dft": {"cubic_cell_side_angstrom": 10.668, "positions_angstrom": {"Al": [[5.745, 2.179, 1.389], [8.069, 1.133, 0.478], [2.723, 1.721, 2.865], [2.888, 8.435, 6.61], [4.511, 5.056, 0.242], [8.664, 3.801, 1.892], [0.343, 4.515, 3.075], [10.125, 0.127, 9.521], [6.02, 2.817, 9.423], [1.863, 4.937, 9.238]], "Ge": [[9.687, 9.674, 2.984], [5.04, 4.451, 5.523], [0.897, 7.336, 4.383], [6.837, 10.642, 3.159], [10.112, 4.997, 7.419], [2.997, 0.529, 6.132], [6.071, 1.723, 5.84], [6.147, 6.914, 2.041], [1.789, 8.158, 9.616], [5.396, 9.343, 5.718], [3.456, 4.267, 2.924]], "O": [[9.961, 0.399, 7.767], [6.782, 4.277, 5.433], [6.912, 5.676, 2.999], [10.151, 2.049, 5.245], [7.011, 4.176, 9.009], [9.567, 1.759, 10.38], [1.006, 0.654, 10.162], [10.106, 8.865, 1.486], [0.114, 5.809, 1.817], [8.772, 7.263, 10.5], [7.137, 8.355, 1.817], [6.576, 1.463, 10.317], [0.099, 0.416, 3.117], [7.505, 2.537, 1.705], [2.955, 7.793, 8.318], [2.576, 1.846, 7.202], [5.591, 9.481, 3.953], [3.109, 10.652, 2.339], [4.295, 2.663, 2.665], [0.415, 4.309, 10.229], [2.089, 1.187, 4.62], [8.296, 0.017, 1.931], [6.25, 6.794, 8.681], [4.201, 5.207, 4.192], [2.045, 1.917, 1.238], [1.143, 5.186, 7.636], [1.196, 6.581, 10.014], [2.544, 9.072, 0.204], [6.843, 1.327, 4.342], [9.495, 8.282, 6.915], [5.134, 3.422, 0.231], [7.014, 9.458, 6.369], [1.914, 3.458, 3.299], [0.179, 10.256, 5.506], [9.325, 5.413, 5.928], [9.185, 4.439, 3.474], [2.049, 8.175, 3.342], [7.393, 7.094, 5.079], [8.559, 10.194, 10.105], [4.498, 5.298, 6.91], [10.395, 3.16, 1.804], [3.427, 9.52, 5.1], [4.633, 7.978, 6.566], [5.942, 6.084, 0.476], [4.88, 0.369, 6.338], [7.366, 1.858, 6.991], [8.269, 9.814, 4.105], [3.337, 5.2, 1.503], [4.671, 2.735, 5.496], [4.579, 7.67, 2.391], [2.355, 3.191, 9.409], [3.588, 0.885, 9.655], [9.208, 5.766, 8.715], [0.385, 9.097, 9.01], [3.653, 5.545, 9.444], [9.999, 8.16, 4.094], [8.555, 4.889, 0.515], [1.326, 7.841, 6.057], [9.75, 3.256, 7.711], [2.227, 9.992, 7.2], [4.807, 2.652, 8.22], [0.994, 5.643, 4.293], [5.706, 0.502, 1.943]], "Si": [[3.329, 2.168, 8.624], [0.42, 0.898, 4.628]], "Ti": [[7.994, 5.37, 4.624], [7.572, 5.695, 9.623], [10.18, 5.904, 0.207], [2.572, 0.265, 0.33], [0.538, 2.577, 0.238], [8.481, 8.796, 0.63], [9.223, 1.855, 6.857], [0.22, 9.351, 7.087], [3.618, 9.029, 3.128], [4.612, 6.594, 8.13], [8.329, 8.49, 5.529]]}}, "run_times": ["melt and quench on the learned potential PET-MAD-S 1.6 (with VASP's single points, to correct its pressure), 6 runs (97 to 102 atoms): 6,772 to 9,875 s each on 4 vCPUs (AMD EPYC).", "r²SCAN+rVV10 relaxation in VASP, 6 runs (97 to 102 atoms): 648 to 1,416 s each on 16 vCPUs (AMD EPYC).", "r²SCAN response to a field in VASP, 4 runs (97 to 102 atoms): 1,220 to 1,707 s each on 16 vCPUs (AMD EPYC, Intel Xeon).", "r²SCAN response to a field in VASP (again, by damped steps, as the Born charges had missed their sum rule) (97 atoms): 2,744 s on 16 vCPUs (AMD EPYC).", "r²SCAN+rVV10 force constants in VASP, 4 runs (97 to 102 atoms): 844 to 1,589 s each on 16 vCPUs (AMD EPYC, Intel Xeon).", "r²SCAN+rVV10 elastic constants in VASP, 6 runs (97 to 102 atoms): 1,423 to 2,000 s each on 16 vCPUs (AMD EPYC, Intel Xeon).", "HSE06 levels in VASP, 4 runs (97 to 102 atoms): 228 to 266 s each on 16 vCPUs (AMD EPYC, Intel Xeon).", "r²SCAN optical spectrum in VASP, 4 runs (97 to 102 atoms): 662 to 1,102 s each on 16 vCPUs (AMD EPYC)."]}